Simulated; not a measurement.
{"film": "amorphous In₂O₃", "defect": "one added H", "method": "Plane-wave PAW DFT in VASP 6.6.1, with the potentials In_d, Ga_d_GW, Zn, O and H, at 450 eV, in a periodic amorphous cell of about 72 metal atoms, made self-consistent at the one k-point (¼, ¼, ¼). Each run begins with a rough one in PBEsol, which in a charged cell gives a BRMIX warning, as it starts from neutral atoms. Every run is a single point at a structure that r²SCAN relaxed in our DFT code, in a cell that a learned potential had quenched. A defect's structure is a minimum from a search about one site. It needn't be the lowest there, nor its charge the stable one. The cell has one defect for about 100 O, and a uniform background cancels any charge. Its O are matched to the perfect film's by the least movement, which also names any vacant site, and a distance from the defect is from the nearest of that site and its H. r²SCAN and LAK are meta-GGAs, and HSE06 is a screened hybrid. A quadrupole coupling, as NMR sees it, is C_Q = eQV_zz/h, where V_zz is the largest principal value in size of the electric field gradient at the nucleus, with the atoms at rest and no spin. η is that tensor's asymmetry, from 0 to 1, and near 1 the sign of C_Q means little. Q is 2.85783 for ²H, −25.58 for ¹⁷O, 772 for ¹¹⁵In, 107 for ⁷¹Ga and 122 for ⁶⁷Zn, in mb (Pyykkö, Mol. Phys. 116, 1328, 2018), the last good to 8%. The cores are frozen, so their polarisation is left out. The atoms described are any H, any hydroxyl's O, the nearest metal to any H on metal and, where electrons are trapped, the nearby metal or pair of metals whose spheres gain most s electrons in r²SCAN. Beside an H, those must also match the metals that hold the electrons in our DFT code. If that leaves no O or no metal, the most changed one is added, which is that within 4 Å whose 1s level the defect moves most, up or down. In, Ga and Zn count as bonded to O within 2.65, 2.35 and 2.5 Å, and to H within 2.45, 2.2 and 2.25, and H to O within 1.3.", "film's_making": "The film is modelled by 7 cubic, periodic and stoichiometric cells of 180 atoms, with no surface and no hydrogen of their own. A learned potential cooled each from a melt, at 30 K/ps from 1,900 to 700 K, at no pressure. Most compositions were cooled more slowly, but those like this one then tend to crystallise. 5 more of this film's cells were dropped for beginning to crystallise. r²SCAN relaxed the cells to zero pressure, though a cube keeps a shear stress of about 1 GPa, and aged them: it put a vacancy (neutral, and +2) or a proton at each O, or a hydride beside each metal atom, relaxed, undid that and relaxed again, and kept any form that was over 0.04 eV lower with no O–O or metal–metal bond. A wider search can still find lower ones. A sputtered or ALD film isn't made so, and its structure may differ.", "known_errors": "Against PySCF's r²SCAN with all electrons in 11 small molecules, the gradients at In, Ga and Zn were on average 10 to 12% too small with the usual potentials, and 2 to 4% with semicore ones, which free the next s and p shells. With either they were about 4% too small at O, and 3% too large at H. In four cells of amorphous InGaZnO₄, semicore potentials raised In's by 10%, Ga's by 9% and Zn's by 4%. No value here is corrected for that. In five defects' cells with the usual potentials, a cutoff of 600 eV or four k-points moved an element's in r²SCAN by under 1% on average. No larger cell was tried, and no second code has repeated a film.", "lab_check": "Against seven measured couplings of Zn, Ga and O in crystalline oxides and hydroxides, r²SCAN's median miss was 20%, which misses our bar of 15%, LAK's 20% and HSE06's 18%. r²SCAN's were 20 to 26% too small at three Ga, 43% at the one Zn, and up to 17% too large at three O. With semicore potentials, which we tried afterwards, its median miss was 18%. We found none at In or H, or in a film.", "series": "Quadrupole couplings: added H atoms in amorphous In₂O₃", "cell": {"name": "cell 1, site 159", "atoms_with_no_defect": "In72 O108", "side_Å": 13.46, "film's_density_g/cm³": 6.77}, "charge": "−1", "hydrogen_is": "H on metal", "atoms_within_4_Å_of_the_defect_or_described_below,_by_their_numbers_in_this_cell,_xyz_in_Å": "H 180: 0.00 0.00 0.00; In 36: -1.22 -1.05 0.88; In 47: 1.71 0.22 1.41; O 159: 1.82 -0.49 -1.88; O 87: 0.02 -0.69 2.61; O 72: 0.56 2.00 1.74; O 149: 2.03 -1.71 0.66; O 140: -2.56 -0.66 -0.85; In 52: 1.04 -2.34 -1.09; O 122: -0.60 -3.01 0.31; In 53: -0.47 3.31 0.39; O 154: 0.92 3.20 -1.12; In 59: 0.65 -0.01 -3.45; O 85: -0.32 -2.16 -2.75; O 88: -1.37 0.51 -3.21; O 76: 3.32 1.20 0.35; O 81: -2.08 2.83 -0.77; O 135: -2.95 -0.56 1.98; In 35: -2.87 1.27 -1.78", "about_this_form": ["This form came from a search for H on metal, which usually isn't the lowest at this charge: in r²SCAN a hydroxyl beside a metal–metal bond is often lower."], "nuclei": [{"nucleus": "²H of atom 180", "is": "an H on metal", "neighbours_(and_how_many_O_each_metal_has)": "In at 1.83 Å (4 O), In at 2.23 Å (5 O); nearest O at 2.67 and 2.70 Å", "C_Q_MHz": {"r²SCAN": 0.037, "LAK": 0.038, "HSE06": 0.038}, "η": {"r²SCAN": 0.4, "LAK": 0.41, "HSE06": 0.4}}, {"nucleus": "¹⁷O of atom 81", "is": "the most changed O within 4 Å", "neighbours_(and_how_many_O_each_metal_has)": "In at 2.02 Å (6 O), In at 2.04 Å (5 O), In at 2.18 Å (6 O)", "from_the_defect_Å": 3.59, "in_the_perfect_film": "In at 2.03 Å (6 O), In at 2.06 Å (5 O), In at 2.22 Å (6 O)", "moved_from_there_Å": 0.24, "in_the_perfect_film_in_r²SCAN": {"C_Q_MHz": 2.36, "η": 0.7}, "C_Q_MHz": {"r²SCAN": 3.92, "LAK": 3.57, "HSE06": 4.22}, "η": {"r²SCAN": 0.48, "LAK": 0.43, "HSE06": 0.5}}, {"nucleus": "¹¹⁵In of atom 36", "is": "the nearest metal to an H on metal", "neighbours": "O at 2.11, 2.13, 2.16 and 2.22 Å; H at 1.83 Å; nearest metal In at 3.19 Å", "from_the_defect_Å": 1.83, "in_the_perfect_film": "O at 2.09, 2.11, 2.14, 2.27, 2.33 and 2.35 Å; nearest metal In at 3.00 Å", "moved_from_there_Å": 0.7, "in_the_perfect_film_in_r²SCAN": {"C_Q_MHz": 238, "η": 0.87}, "C_Q_MHz": {"r²SCAN": -124, "LAK": -125, "HSE06": -131}, "η": {"r²SCAN": 0.52, "LAK": 0.5, "HSE06": 0.51}}], "other_atoms_within_4_Å": {"columns": "the atom (and its neighbours), its distance from the defect in Å, C_Q in MHz in the perfect film in r²SCAN, the same here in r²SCAN, LAK and HSE06, and η here in r²SCAN", "rows": ["In 47 (5 O and 1 H, was 5 O) 2.23 196 -163 -162 -173 0.96", "O 159 (In3) 2.67 4.58 5.29 4.86 5.61 0.20", "O 87 (In4) 2.70 -2.06 -2.18 -2.09 -2.29 0.77", "O 72 (In3) 2.70 4.80 3.92 3.63 4.17 0.58", "O 149 (In3) 2.74 5.74 5.38 4.93 5.70 0.52", "O 140 (In4) 2.78 -2.64 -1.99 -1.85 -2.16 0.76", "In 52 (5 O) 2.79 149 149 150 159 0.78", "O 122 (In4) 3.08 1.21 1.51 1.42 1.58 0.64", "In 53 (5 O) 3.37 308 329 324 345 0.65", "O 154 (In3) 3.51 5.22 5.26 4.82 5.53 0.34", "In 59 (5 O) 3.51 -315 306 305 321 0.96", "O 85 (In4) 3.51 3.40 3.38 3.12 3.59 0.64", "O 88 (In4) 3.53 3.08 2.86 2.53 3.13 0.26", "O 76 (In3, was In4) 3.55 2.34 3.26 2.97 3.50 0.21", "O 135 (In3, was In4) 3.60 4.76 3.58 3.23 3.87 0.93", "In 35 (6 O) 3.61 182 -180 -179 -192 0.90"]}, "run_times": ["r²SCAN ground state, with core levels and field gradients, in VASP, 2 runs (180 to 181 atoms): 590 to 620 s each on 16 vCPUs (Intel Xeon).", "LAK ground state, with core levels and field gradients, in VASP (181 atoms): 1,354 s on 16 vCPUs (Intel Xeon).", "HSE06 ground state, with core levels and field gradients, in VASP (181 atoms): 2,469 s on 16 vCPUs (AMD EPYC)."]}